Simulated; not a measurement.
{"formula": "Sr2InReO6", "space_group": "P2_1/c", "property": "magnetic ground state among collinear orders", "method": {"name": "r²SCAN", "program": "dft", "known_error": "On insulators without a U in our tests, it told rightly whether a magnet has a net moment or is an antiferromagnet in 124 of 135, missed measured ordered moments by 0.4 μB on average, and gave an order to 9 of 22 that really have none. Its competing phases and elements may have used one too. Put on one zero, their energies agreed within 0.13 meV per atom in nine of ten, but about one magnetic run in fifty ended in another state."}, "notes": ["The moments are spins alone, and a site's is that within a sphere whose radius is about 0.4 of its atom's shortest bond. That holds only a third to three quarters of a 4d or 5d ion's spin.", "A label such as O1 counts that element's sites, in the structure's order.", "The values with spin–orbit coupling rest on a further run, with no atom moved and the spins started along c. All the others leave it out.", "The magnetic orders were compared without spin–orbit coupling, which is strong on Re, and can change which is lowest."], "caution": "Some of these results are doubtful; see the notes after them.", "structure": {"cell": {"a": 5.714, "b": 5.737, "c": 9.912, "beta": 125.65}, "sites": [["Sr", "4e", 0.2558, 0.0312, 0.7489], ["In", "2a", 0, 0, 0], ["Re", "2d", 0.5, 0, 0.5], ["O", "4e", 0.1964, 0.0126, 0.2628], ["O", "4e", 0.259, 0.7074, 0.0382], ["O", "4e", 0.335, 0.2273, 0.0331]], "relaxed_in": "r²SCAN", "starting_structure": "a calculated one from the Open Quantum Materials Database"}, "values": {"magnetic_order": "ferromagnetic", "kind_of_order_is_decided_in_this_method": true, "net_moment_μB_per_formula_unit": 2.0, "magnetisation_T": 0.18, "site_moments_μB": {"Re": 0.91, "O1": 0.04, "O2": 0.07, "O3": 0.04}, "with_spin_orbit": {"sizes_of_spin_moments_μB": {"Re": 0.88}, "net_spin_moment_μB_per_formula_unit": 1.93}, "without_it_on_the_same_k_points": {"sizes_of_spin_moments_μB": {"Re": 0.91}, "net_spin_moment_μB_per_formula_unit": 2.0}, "list_of_orders": [{"order": "parallel spins", "energy_meV_per_magnetic_atom": 0}, {"order": "spins opposed in half of the Re–Re pairs at 5.69 Å and 1/8 at 5.73 Å", "energy_meV_per_magnetic_atom": 3.9}, {"order": "spins opposed in all of the Re–Re pairs at 5.69 Å and 1/4 at 5.73 Å", "energy_meV_per_magnetic_atom": 8.0}, {"order": "spins opposed in half of the Re–Re pairs at 5.69 Å and 1/4 at 5.73 Å", "energy_meV_per_magnetic_atom": 8.0}]}, "ground_state": {"method": "r²SCAN", "program": "dft", "energy_above_hull_meV_per_atom": 37}, "notes_on_the_results": {"notes": ["By their coarse meshes of k-points, the list's energies can be several meV off.", "This is the lowest state found from ten collinear starts. The list's distances and energies, per Re, are from rougher runs with fewer k-points, on the structure relaxed from parallel spins. With the full k-points, and relaxed only where that promised a gain, the best other state of short period lies 7.9 meV per Re higher. An order that turns over less often, as with two layers up and two down, lies closer to parallel spins, at +3.9 meV per Re with the full k-points, but isn't counted as the best other state. The list leaves out further states, from +8.2 up.", "Without a U, the gap in r²SCAN of a compound with moments on an open d shell can be several times too narrow."]}}